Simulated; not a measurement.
{"material": "amorphous Al₆₆Hf₂₈Si₆ oxynitride with 18% N", "family": "amorphous high-κ oxides", "design": {"base": "Al", "second": "Si", "second_percent": 6, "third": "Hf", "third_percent": 28, "fourth": null, "fourth_percent": 0, "nitrogen": 18}, "nominal_atomic_percent": {"Al": 26.07, "Hf": 11.06, "N": 10.89, "O": 49.62, "Si": 2.37}, "method": "One cell of this glass, which learned potentials quenched from the melt and DFT then relaxed. One cell's values scatter about the glass's. Springs kept the hot anions from pairing. So fast a quench leaves more disorder than a real glass has, and the composition may really crystallise or unmix. VASP then calculated the cells in r²SCAN+rVV10 at one k-point, without spin. A cell counts as relaxed if no force is over 0.15 eV/Å. A learned potential proposes how the ions follow a strain or a field, and directions in which it slides are pinned. That can leave one cell's modulus a fifth too high. The moduli are Voigt's averages, an upper bound. Neighbours are counted within 1.32 times the cation's usual distance to its three nearest anions, and their means are over the cations. The mean bond length averages each kind of bond's median. The formation energy is from the elements' crystals and molecules, whose runs had their own cutoff and k-meshes, with no correction. The electrons' responses are plain r²SCAN's. The spectrum is of independent electrons on a finer mesh, with the empty bands raised by HSE06's shift. Tauc's line is fitted where α is 30,000 to 200,000 per cm, and no gap is given where it ends well below the cells' lowest transitions. The index is at 633 nm, from ε∞ in a finite field, with that spectrum's dispersion.", "check_against_measurements": {"summary": "Against measurements on dense films and bulk glasses of oxides and oxynitrides, this method's mean error, and its root-mean-square error in a change, were: density 1% low and 5% (45 cases); Young's modulus 18% low and 21% (29 cases); index 1% high and 3% (34 cases); dielectric constant κ 3% low and 37% (76 cases); Tauc gap 13% low and 23% (31 cases, and 1 with no value). Over amorphous materials of all sorts, they were 1% high and 2% for 50 bond lengths, and 1% high and 13% for 53 coordination numbers. No formation energy or thermal conductivity was compared.", "properties": {"density": {"bar": "met", "least_change_taken_as_resolved": "12%"}, "Young's modulus": {"bar": "missed, with an error in a change of 21% (23% among films), against a bar of 11% and 64% for predicting no change", "least_change_taken_as_resolved": "26%"}, "refractive index": {"bar": "missed, with an error in a change of 4.1% among films, against a bar of 3.5% and 19% for predicting no change", "least_change_taken_as_resolved": "7%"}, "dielectric constant κ": {"bar": "missed, with an error in a change of 37% (45% among films), against a bar of 15% and 90% for predicting no change", "least_change_taken_as_resolved": "57%"}, "Tauc gap": {"bar": "missed, with an error in a change of 23%, against a bar of 9% and 39% for predicting no change", "least_change_taken_as_resolved": "26%"}, "mean bond length": {"bar": "missed, with an error in a change of 2.7% among films, against a bar of 2% and 22% for predicting no change", "least_change_taken_as_resolved": "4%"}, "mean coordination number": {"bar": "missed, with an error in a change of 13% (15% among films), against a bar of 10% and 69% for predicting no change", "least_change_taken_as_resolved": "17%"}}}, "atoms_in_the_cell": {"Al": 26, "Hf": 11, "N": 10, "O": 50, "Si": 2}, "density_g_per_cm3": 5.415, "youngs_modulus_gpa": 156.436, "mean_coordination": 5.0, "mean_bond_length_angstrom": 1.921, "formation_energy_ev_per_atom": -2.992, "bulk_modulus_gpa": 128.433, "shear_modulus_gpa": 60.307, "failures": [], "structure_from_the_learned_potential": {"cubic_cell_side_angstrom": 10.42, "positions_angstrom": {"Al": [[1.195, 4.115, 1.379], [0.742, 1.019, 9.295], [4.042, 3.928, 0.193], [2.264, 1.884, 3.6], [9.375, 9.196, 7.673], [8.506, 0.896, 9.922], [0.611, 3.004, 6.856], [4.263, 4.319, 3.397], [1.675, 8.083, 6.394], [2.128, 5.24, 5.604], [7.964, 1.951, 6.914], [3.386, 1.689, 7.474], [6.765, 7.027, 2.645], [1.684, 9.613, 3.943], [4.578, 1.453, 2.341], [9.794, 7.349, 5.101], [10.314, 3.227, 4.06], [2.513, 9.613, 1.539], [6.192, 2.177, 10.009], [5.309, 8.106, 8.808], [6.14, 9.668, 1.011], [4.686, 9.531, 6.235], [9.602, 5.734, 2.3], [8.951, 3.631, 10.257], [2.023, 5.001, 8.952], [7.977, 1.562, 2.2]], "Hf": [[7.629, 4.818, 4.945], [0.809, 8.325, 9.882], [7.249, 7.305, 6.773], [4.828, 4.954, 7.885], [2.934, 6.676, 2.207], [4.625, 7.154, 4.733], [5.329, 2.447, 5.35], [9.684, 0.508, 5.048], [7.745, 6.888, 10.136], [9.936, 6.146, 7.942], [9.284, 9.061, 2.243]], "N": [[1.914, 10.317, 10.165], [3.948, 2.561, 3.784], [0.604, 8.289, 7.828], [3.292, 5.662, 4.257], [6.262, 0.719, 2.705], [3.402, 8.287, 5.949], [8.481, 7.705, 8.442], [8.729, 5.892, 6.267], [8.408, 9.909, 3.864], [1.222, 0.876, 4.663]], "O": [[5.527, 6.037, 6.231], [0.868, 6.482, 5.878], [9.065, 2.026, 3.562], [2.836, 5.259, 7.256], [6.107, 6.489, 8.581], [7.666, 2.687, 0.737], [7.209, 8.583, 1.986], [0.592, 8.808, 5.074], [1.189, 3.032, 2.773], [3.774, 8.886, 8.829], [0.983, 6.308, 9.496], [4.322, 9.963, 0.772], [6.152, 8.228, 10.304], [8.993, 0.404, 6.964], [8.866, 0.379, 1.217], [1.591, 1.763, 7.772], [3.71, 5.418, 9.522], [5.435, 3.667, 9.354], [0.821, 9.56, 2.327], [1.131, 5.748, 2.166], [7.814, 5.983, 1.666], [6.71, 0.435, 10.247], [1.236, 3.713, 5.337], [7.597, 2.016, 8.648], [8.601, 5.143, 9.341], [4.177, 0.776, 6.187], [5.921, 4.095, 4.032], [9.793, 10.151, 9.239], [2.165, 3.712, 10.353], [4.8, 2.402, 0.882], [2.912, 8.503, 3.21], [5.935, 8.874, 7.331], [2.396, 7.94, 0.739], [6.852, 1.04, 5.423], [0.547, 4.306, 8.011], [6.929, 6.72, 4.374], [4.11, 1.116, 8.949], [9.561, 7.24, 3.339], [2.958, 0.648, 2.504], [9.932, 2.192, 9.78], [4.235, 3.154, 6.902], [9.277, 4.642, 3.762], [3.814, 4.785, 1.75], [9.535, 7.802, 0.547], [8.723, 8.496, 6.022], [5.007, 7.004, 2.63], [9.892, 4.343, 1.119], [5.689, 9.223, 4.712], [6.961, 3.401, 6.319], [9.51, 2.579, 6.024]], "Si": [[3.558, 10.219, 9.716], [6.803, 10.311, 4.144]]}}, "structure_relaxed_by_dft": {"cubic_cell_side_angstrom": 10.393, "positions_angstrom": {"Al": [[1.178, 4.089, 1.359], [0.74, 1.032, 9.284], [4.033, 3.915, 0.181], [2.254, 1.892, 3.611], [9.354, 9.176, 7.68], [8.477, 0.889, 9.9], [0.605, 2.987, 6.839], [4.27, 4.306, 3.372], [1.674, 8.078, 6.367], [2.114, 5.23, 5.587], [7.941, 1.956, 6.912], [3.381, 1.688, 7.442], [6.752, 7.002, 2.636], [1.697, 9.623, 3.928], [4.557, 1.43, 2.338], [9.764, 7.344, 5.083], [10.29, 3.188, 4.058], [2.511, 9.575, 1.542], [6.164, 2.165, 9.987], [5.275, 8.078, 8.784], [6.121, 9.63, 1.01], [4.682, 9.502, 6.227], [9.583, 5.712, 2.286], [8.901, 3.622, 10.22], [2.018, 4.994, 8.924], [7.949, 1.562, 2.202]], "Hf": [[7.627, 4.8, 4.926], [0.809, 8.318, 9.858], [7.228, 7.306, 6.749], [4.811, 4.941, 7.849], [2.929, 6.652, 2.181], [4.613, 7.132, 4.701], [5.332, 2.436, 5.328], [9.644, 0.471, 5.067], [7.702, 6.853, 10.102], [9.919, 6.145, 7.907], [9.264, 9.026, 2.217]], "N": [[1.918, 10.326, 10.163], [3.941, 2.557, 3.772], [0.617, 8.29, 7.808], [3.284, 5.635, 4.238], [6.243, 0.71, 2.705], [3.403, 8.263, 5.933], [8.459, 7.69, 8.429], [8.706, 5.901, 6.239], [8.39, 9.862, 3.845], [1.194, 0.905, 4.67]], "O": [[5.525, 6.015, 6.203], [0.862, 6.477, 5.859], [9.02, 2.018, 3.564], [2.828, 5.258, 7.234], [6.089, 6.469, 8.55], [7.626, 2.683, 0.747], [7.192, 8.555, 1.974], [0.589, 8.809, 5.05], [1.182, 3.013, 2.753], [3.748, 8.877, 8.806], [0.978, 6.303, 9.467], [4.311, 9.951, 0.787], [6.106, 8.189, 10.286], [8.967, 0.415, 6.999], [8.845, 0.387, 1.22], [1.59, 1.75, 7.755], [3.702, 5.415, 9.498], [5.412, 3.654, 9.324], [0.819, 9.528, 2.316], [1.13, 5.725, 2.139], [7.797, 5.957, 1.659], [6.693, 0.419, 10.219], [1.23, 3.702, 5.322], [7.563, 2.022, 8.64], [8.56, 5.122, 9.295], [4.192, 0.776, 6.167], [5.926, 4.079, 4.004], [9.781, 10.115, 9.252], [2.157, 3.695, 10.313], [4.773, 2.381, 0.879], [2.897, 8.456, 3.205], [5.926, 8.874, 7.333], [2.403, 7.927, 0.724], [6.864, 1.028, 5.417], [0.544, 4.295, 7.986], [6.915, 6.707, 4.363], [4.119, 1.125, 8.918], [9.536, 7.214, 3.325], [2.948, 0.6, 2.568], [9.891, 2.191, 9.747], [4.213, 3.152, 6.861], [9.277, 4.624, 3.751], [3.824, 4.774, 1.731], [9.505, 7.765, 0.544], [8.719, 8.508, 6.019], [5.0, 6.981, 2.61], [9.854, 4.329, 1.099], [5.682, 9.189, 4.707], [6.937, 3.398, 6.311], [9.474, 2.572, 6.011]], "Si": [[3.55, 10.214, 9.699], [6.796, 10.271, 4.132]]}}, "run_times": ["melt and quench on the learned potential PET-MAD-S 1.6 (with VASP's single points, to correct its pressure), 6 runs (99 to 101 atoms): 5,499 to 7,587 s each on 4 vCPUs (AMD EPYC).", "r²SCAN+rVV10 relaxation in VASP, 6 runs (99 to 101 atoms): 293 to 428 s each on 16 vCPUs (AMD EPYC, Intel Xeon).", "r²SCAN response to a field in VASP, 4 runs (99 to 101 atoms): 444 to 823 s each on 16 vCPUs (AMD EPYC, Intel Xeon).", "r²SCAN+rVV10 force constants in VASP, 4 runs (99 to 101 atoms): 504 to 853 s each on 16 vCPUs (AMD EPYC, Intel Xeon).", "r²SCAN+rVV10 elastic constants in VASP, 6 runs (99 to 101 atoms): 667 to 1,095 s each on 16 vCPUs (AMD EPYC, Intel Xeon).", "HSE06 levels in VASP, 4 runs (99 to 101 atoms): 128 to 161 s each on 16 vCPUs (AMD EPYC).", "r²SCAN optical spectrum in VASP, 4 runs (99 to 101 atoms): 448 to 863 s each on 16 vCPUs (AMD EPYC, Intel Xeon)."]}